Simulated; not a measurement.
{"formula": "Ba4Ir2CuZn", "space_group": "P-6m2", "property": "Bader charges", "method": {"name": "r²SCAN+rVV10, with Bader's analysis of the density", "program": "our DFT code", "known_error": "In our tests on over 100 crystals, our DFT code's and VASP's mean charges of an element differed by 0.01 e in the median, and by about 0.3 e at most, in perchlorates, where our DFT code's match a calculation with all the electrons."}, "notes": ["Sites are numbered by element in the order of the structure's list, and are given only where an element's atoms differ by 0.05 e or more.", "A Bader charge is not an oxidation state: in a salt it's usually smaller, and in an alloy it also counts how the atoms share the space.", "Our own script averages the atoms' charges, and gives any maximum of the density on a bond between two like atoms of a non-metal or metalloid to those atoms.", "Electrons between the atoms, as in an electride, count as an atom's unless the density has a maximum there.", "The values leave out spin–orbit coupling."], "values": {"mean_charges_e": {"Ba": 0.84, "Ir": -1.49, "Cu": -0.29, "Zn": -0.08}, "charges_of_unlike_sites_e": {"Ir1": -1.4, "Ir2": -1.57}, "mean_basin_volumes_Å3": {"Ba": 45.5, "Ir": 31.5, "Cu": 18.5, "Zn": 18.6}}, "structure": {"cell": {"a": 4.39, "c": 16.897}, "sites": [["Ba", "2g", 0, 0, 0.3758], ["Ba", "2h", "1/3", "2/3", 0.1186], ["Ir", "1e", "2/3", "1/3", 0], ["Ir", "1f", "2/3", "1/3", 0.5], ["Cu", "1a", 0, 0, 0], ["Zn", "1d", "1/3", "2/3", 0.5]], "relaxed_in": "r²SCAN+rVV10", "starting_structure": "a calculated one from the Open Quantum Materials Database"}, "ground_state": {"method": "r²SCAN+rVV10", "program": "our DFT code", "energy_above_hull_meV_per_atom": 16, "magnetic_order": "none"}, "run_times": {"this_property": ["Our DFT code, r²SCAN+rVV10 single point with Bader charges (8 atoms, 363 k-points): 43 s on 4 vCPUs (AMD EPYC)."]}}